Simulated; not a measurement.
{"formula": "RbHg(OCN)3", "space_group": "Pnma", "property": "electric field gradients and quadrupole couplings", "method": {"name": "r²SCAN", "program": "dft", "known_error": "These runs use's own PAW data, which differ from the ground state's."}, "notes": ["The gradients are for atoms at rest. Vzz is the tensor's principal value of largest size. A coupling is the size of eQVzz/h, for the isotope's tabulated quadrupole moment Q (Stone, IAEA, INDC(NDS)-0833, 2021). A site's number counts its element's sites in the structure's order.", "Spin–orbit coupling is left out, which can move the gradients at and beside Hg. In our tests it moved some heavy elements' by next to nothing, and Bi's in Bi₂Se₃ by over half.", "We haven't compared a gradient at Hg with measurement, so the known error doesn't cover it.", "The remaining notes are on the crystal's structure and ground state.", "The gap in r²SCAN is typically 20 to 30% too narrow, by our tests."], "values": {"sites": {"Rb": {"Vzz_1e21_V_per_m2": -1.55, "asymmetry": 0.72, "isotope": "87Rb", "quadrupole_coupling_size_MHz": 5.0, "highest_NQR_line_MHz": 2.71}, "Hg": {"Vzz_1e21_V_per_m2": -49.8, "asymmetry": 0.29, "Vzz_axis": "towards a neighbouring N", "isotope": "201Hg", "quadrupole_coupling_size_MHz": 466, "highest_NQR_line_MHz": 236}, "C1": {"Vzz_1e21_V_per_m2": -4.22, "asymmetry": 0.29}, "C2": {"Vzz_1e21_V_per_m2": -4.22, "asymmetry": 0.28}, "C3": {"Vzz_1e21_V_per_m2": -3.89, "asymmetry": 0.13}, "O1": {"Vzz_1e21_V_per_m2": 9.65, "asymmetry": 0.17, "isotope": "17O", "quadrupole_coupling_size_MHz": 5.97, "highest_NQR_line_MHz": 1.78}, "O2": {"Vzz_1e21_V_per_m2": 8.37, "asymmetry": 0.3, "isotope": "17O", "quadrupole_coupling_size_MHz": 5.18, "highest_NQR_line_MHz": 1.53}, "O3": {"Vzz_1e21_V_per_m2": 7.94, "asymmetry": 0.44, "isotope": "17O", "quadrupole_coupling_size_MHz": 4.91, "highest_NQR_line_MHz": 1.42}, "N1": {"Vzz_1e21_V_per_m2": 3.01, "asymmetry": 0.47, "isotope": "14N", "quadrupole_coupling_size_MHz": 1.49, "highest_NQR_line_MHz": 1.29}, "N2": {"Vzz_1e21_V_per_m2": 2.86, "asymmetry": 0.29, "isotope": "14N", "quadrupole_coupling_size_MHz": 1.41, "highest_NQR_line_MHz": 1.16}, "N3": {"Vzz_1e21_V_per_m2": 1.18, "asymmetry": 0.44, "isotope": "14N", "quadrupole_coupling_size_MHz": 0.581, "highest_NQR_line_MHz": 0.5}}}, "structure": {"cell": {"a": 10.483, "b": 4.094, "c": 17.985}, "sites": [["Rb", "4c", 0.0855, 0.25, 0.1619], ["Hg", "4c", 0.1474, 0.25, 0.5352], ["C", "4c", 0.1277, 0.25, 0.3745], ["C", "4c", 0.1163, 0.25, 0.6962], ["C", "4c", 0.1269, 0.25, 0.9684], ["O", "4c", 0.0362, 0.25, 0.9277], ["O", "4c", 0.0415, 0.25, 0.7457], ["O", "4c", 0.1869, 0.25, 0.3184], ["N", "4c", 0.0617, 0.25, 0.4295], ["N", "4c", 0.1969, 0.25, 0.6487], ["N", "4c", 0.2164, 0.25, 0.0096]], "relaxed_in": "r²SCAN", "starting_structure": "a calculated one from the Materials Cloud three-dimensional crystals database, as copied in the data set Massive Atomic Diversity"}, "ground_state": {"method": "r²SCAN", "program": "dft", "energy_above_hull_meV_per_atom": 188, "magnetic_order": "none"}, "run_times": {"this_property": ["r²SCAN single point with electric field gradients (44 atoms, 60 k-points): 86 s on 4 vCPUs (Intel Xeon)."]}}